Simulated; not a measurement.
{"property": "XPS core-level shifts at a defect", "host": "rutile SnO₂", "formula": "SnO2", "space_group": "P4_2/mnm", "defect": "Cd on a site of Sn", "symbol": "Cd_Sn(-2)", "charge": -2, "series": ["Core-level shifts of the host's atoms around a guest on a site of Sn in rutile SnO₂"], "method": "Every value is calculated by DFT, and not measured, in the plane-wave PAW program VASP 6.6.1. The cell has 120 sites, on a lattice from r²SCAN in our DFT code, with one mean-value k-point, a cutoff of 410 eV and the PAW files Cd, O and Sn_d. The start is the lowest state of this charge in an earlier search of many sites, shapes and spins, in r²SCAN and HSE06. Its relaxation is in the meta-GGA r²SCAN, as a closed shell. That state's bonds, charges and core levels are used to choose at most three atoms, within 5.5 Å of the defect. On that structure, r²SCAN, the screened hybrid HSE06 and the GGA PBEsol give each one's binding energy as the difference of two total energies (ΔSCF), without and with a whole core hole. Its electron leaves the cell, the valence electrons relax, and the atoms and the other core electrons are held. The hole has no spin, and there is no spin–orbit coupling. Such an energy holds a constant of the PAW file, so only its shift is given, from a reference in the same supercell. Our own code aligns each cell with the perfect one by its far atoms' core levels, and takes out the potential of a charged defect's images, as Kumagai and Oba's point charges (Phys. Rev. B 89, 195205) in the crystal's calculated static permittivity. Bader charges are from critic2, with the smooth valence density summed in the whole density's basins, so they can differ from all-electron ones. The warm-ups start from neutral atoms' density, which in a charged cell draws a harmless warning from VASP's mixer (BRMIX).", "definitions": "A positive shift is to a higher binding energy. It's that between two peaks of one sample, with one Fermi level, in the limit of few defects. A defect that moves the Fermi level also moves all the peaks together, which isn't counted. A charged defect's own potential is counted, with no screening by free carriers or by a nearby defect of the other sign. The initial-state part is from the Kohn–Sham core level in the ground state, and the screening part is the rest, which is negative where the electrons screen the hole better than at the reference. The final state is the one that an SCF with a closed shell reached, and there are no satellites, widths or intensities. Few atoms lie beside a dilute defect, so a shift doesn't show that its peak could be seen. A small v is a vacancy.", "lab_check": "This method missed its lab check, whose mark was a mean miss of 25%. On 36 shifts of a host's atom with one or two known bonds changed, r²SCAN's mean miss was 0.63 eV, or 56% of the measured shifts' mean size (59% in HSE06 and 52% in PBEsol). Of the 34 that were measured at 0.3 eV or more, it gave 33 the right sign and 1 almost no shift, but it gave the smaller shift of Si–H in silicon the wrong sign. All are lines of O, C, Si, Ge or As, so no metal's line was checked, and none was measured at a lone defect in a bulk crystal. They are of the same bond at a surface, at an interface or in a film, where its strain, screening and charge differ. Our shift was too large in 13 of the 14 where our defect was charged (mostly O–H), and too small in 15 of the 22 where it was neutral. On 6 shifts between two forms of a guest, mostly in heavily doped or implanted samples, r²SCAN's mean miss was 2.55 eV (89%), with every sign right. Most of that miss is from two shifts in SiO₂ between forms of opposite charge, which it made about 2.5 times too large.", "known_error": "In our tests in r²SCAN, a cell about twice as large moved 35 shifts at 16 charged defects by a mean 0.02 eV (1.5% of their mean size) and at most 0.08, and 12 shifts at 6 neutral ones by a mean 0.04 eV (6%) and at most 0.15, at a deep defect in silicon. A cutoff of 600 eV with harder PAW files for the light elements moved 20 shifts by a mean 0.01 eV (0.7%). Like atoms' core levels in the perfect cells differ by up to 0.04 eV, and mostly by under 0.01, so a shift of under 0.1 eV means little. Searching 47 defects again, with three times the random moves, found a state that was over 0.1 eV lower at 5 of their 154 stable charges (3%), all in oxides.", "notes": ["Cd's own line isn't given, as this defect is the reference for Cd's other forms in this crystal."], "lines": [{"line": "O 1s", "atom": "O4", "which": "the O whose bonds the defect changes most, or one of several such, which is on or near a site of its own, 2.2 Å from the nearest part of the defect", "neighbours_in_r²SCAN": "2 Sn at 1.97 to 1.99 Å and 1 Cd at 2.24 Å", "Bader_charge_in_r²SCAN_e": -1.28, "against": "the line of O in the perfect crystal", "shift_eV": {"r²SCAN": -1.57, "HSE06": -1.59, "PBEsol": -1.47}, "agreement_between_methods": "The three methods agree on the sign. They span 0.12 eV, or 8% of their mean size.", "parts_in_r²SCAN_eV": {"initial_state": -1.62, "screening": 0.05}, "alignment_and_images_included_in_r²SCAN_eV": -0.73, "reference_sites_in_r²SCAN": [{"neighbours": "3 Sn at 2.06 to 2.07 Å", "Bader_charge_e": -1.29}]}, {"line": "Sn 3d", "atom": "Sn9", "which": "of the Sn at and around the defect, the one with the largest initial-state shift, which is on or near a site of its own, 3.2 Å from the nearest part of the defect", "neighbours_in_r²SCAN": "6 O at 1.99 to 2.09 Å", "Bader_charge_in_r²SCAN_e": 2.58, "against": "the line of Sn in the perfect crystal", "shift_eV": {"r²SCAN": -1.03, "HSE06": -1.04, "PBEsol": -0.97}, "agreement_between_methods": "The three methods agree on the sign. They span 0.07 eV, or 7% of their mean size.", "parts_in_r²SCAN_eV": {"initial_state": -1.04, "screening": 0.01}, "alignment_and_images_included_in_r²SCAN_eV": -0.7, "reference_sites_in_r²SCAN": [{"neighbours": "6 O at 2.06 to 2.07 Å", "Bader_charge_e": 2.58}]}], "structure_in_r²SCAN": {"shape": "One Cd lies on a 6-fold site of Sn, with 6 O at 2.19 to 2.24 Å.", "largest_force_eV_per_Å": 0.02, "nearest_and_most_shifted_atoms": {"columns": "atom, x, y and z (Å from the defect's middle), Bader charge (e), and initial-state shift (eV; O 1s and Sn 3d) from its own site in the perfect crystal, or for one of the defect's own atoms from its reference", "rows": ["Cd1 0.000 0.000 0.000 +1.37 –", "O2 -1.551 -1.540 0.000 -1.25 -1.43", "O3 1.551 1.540 0.000 -1.25 -1.43", "O4 -0.973 0.978 1.761 -1.28 -1.62", "O5 0.973 -0.978 -1.760 -1.28 -1.62", "O6 -0.974 0.978 -1.761 -1.28 -1.62", "O7 0.974 -0.977 1.761 -1.28 -1.62", "Sn8 0.000 0.000 -3.194 +2.58 -1.04", "Sn9 0.000 0.000 3.195 +2.58 -1.04", "O10 -1.460 3.310 0.000 -1.29 -0.63", "O11 1.460 -3.310 0.000 -1.29 -0.63", "O12 -3.311 1.463 0.000 -1.29 -0.61", "O13 3.312 -1.463 0.000 -1.29 -0.61", "Sn14 -2.366 2.365 1.612 +2.57 -0.74", "Sn15 -2.366 2.365 -1.612 +2.57 -0.74", "Sn16 2.367 -2.364 -1.612 +2.57 -0.74"]}, "primitive_cell_Å": ["0.0000 0.0000 3.2007", "4.7596 0.0000 0.0000", "0.0000 4.7596 0.0000"], "supercell_matrix": [[-2, 2, -1], [2, -1, -2], [-2, -2, 1]], "nearest_image_Å": 12.4}, "run_times": ["r²SCAN relaxation in VASP, with core levels and a triplet's single point (120 atoms): 671 s on 16 vCPUs (Intel Xeon).", "r²SCAN relaxation of the perfect cell in VASP, with core levels (120 atoms): 275 s on 16 vCPUs (AMD EPYC).", "r²SCAN single point in VASP, and its Bader charges in critic2, 2 runs (120 atoms): 169 to 267 s each on 16 vCPUs (AMD EPYC).", "r²SCAN single points without a core hole and with each, in VASP, from a semilocal warm-up, 3 runs (120 atoms): 376 to 735 s each on 16 vCPUs (AMD EPYC).", "HSE06 single point without a core hole, in VASP, from a semilocal warm-up, 2 runs (120 atoms): 646 to 693 s each on 16 vCPUs (AMD EPYC).", "HSE06 single point with a core hole, in VASP, from a semilocal warm-up, 4 runs (120 atoms): 533 to 1,626 s each on 16 vCPUs (AMD EPYC).", "PBEsol single points without a core hole and with each, in VASP, from a semilocal warm-up, 3 runs (120 atoms): 220 to 293 s each on 16 vCPUs (AMD EPYC).", "PBEsol single point without a core hole, in VASP, from a semilocal warm-up (120 atoms): 95 s on 16 vCPUs (Intel Xeon)."]}